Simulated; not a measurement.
{"formula": "Nb3NiAl3Si2", "space_group": "P-62m", "property": "relaxed structure and formation energy", "method": {"name": "r²SCAN", "program": "dft", "known_error": "On alloys and other crystals with few anions or none in our tests, it missed measured formation enthalpies by 0.05 eV per atom and volumes by 1.5% on average. Its competing phases and elements may have used any of our builds. Put on one zero, their energies agreed within 0.13 meV per atom in nine of ten, but about one magnetic run in fifty ended in another state."}, "notes": ["A learned potential took the relaxation's first steps, and DFT finished it. No distortion of lower symmetry was looked for, except any that an order of spins or orbitals brings, so the crystal may be unstable against one.", "The hull is built from a list of measured and predicted phases of these elements, in the same method. Most of those were relaxed by a learned potential and then loosely by DFT, which in a few left the potential's cell as it was.", "In our tests the cohesive energies of 22 transition metals missed by 0.4 eV per atom on average, and a compound carries its elements' errors in proportion.", "The states at the Fermi level are averaged over about 0.1 eV.", "The formation energy is relative to bcc Nb, ferromagnetic fcc Ni, fcc Al and diamond Si.", "Our list of phases has no other structure of this formula, so none was compared."], "values": {"formation_energy_eV_per_atom": -0.578, "energy_above_hull_meV_per_atom": 61, "cohesive_energy_eV_per_atom": 5.47, "band_gap_eV": 0.0, "states_at_fermi_level_per_eV_per_atom": 0.19, "unenhanced_sommerfeld_coefficient_mJ_per_K2_per_mol_of_atoms": 0.45, "density_g_per_cm3": 5.99, "volume_Å3_per_atom": 14.62, "magnetic_order": "none", "dimensions_of_bonding": 3, "is_polar": false, "nearest_neighbours_Å": {"Ni–Al": 2.4, "Al–Si": 2.52, "Nb–Si": 2.66}, "neighbours": {"Nb": "4 Si at 2.66 Å, 1 Ni at 2.67 Å, 6 Al (2 at 2.88 and 4 at 2.92 Å) and 6 Nb (4 at 3.46 and 2 at 3.51 Å)", "Ni": "6 Al at 2.40 Å and 3 Nb at 2.67 Å", "Al": "2 Ni at 2.40 Å, 2 Si at 2.52 Å, 2 Al at 2.83 Å and 6 Nb (2 at 2.88 and 4 at 2.92 Å)", "Si": "3 Al at 2.52 Å and 6 Nb at 2.66 Å"}, "shortest_distances_of_other_pairs_Å": {"Ni–Ni": 3.51, "Si–Si": 3.51}, "lowest_mixture_of_other_formulas": [{"formula": "Nb2NiSi2", "space_group": "Immm", "share_of_atoms": 0.556, "formation_energy_eV_per_atom": -0.766, "structure_is_from": "Alexandria"}, {"formula": "NbAl3", "space_group": "I4/mmm", "share_of_atoms": 0.444, "formation_energy_eV_per_atom": -0.481, "structure_is_from": "the Materials Project"}], "energy_above_that_mixture_meV_per_atom": 61}, "structure": {"cell": {"a": 6.582, "c": 3.507}, "sites": [["Nb", "3f", 0.4057, 0, 0], ["Ni", "1a", 0, 0, 0], ["Al", "3g", 0.752, 0, 0.5], ["Si", "2d", "1/3", "2/3", 0.5]], "relaxed_in": "r²SCAN", "before_relaxation": {"source": "a calculated one from the Alexandria database", "space_group": "P-62m", "cell": {"a": 6.63, "c": 3.522}, "sites": [["Nb", "3f", 0.4062, 0, 0], ["Ni", "1a", 0, 0, 0], ["Al", "3g", 0.7513, 0, 0.5], ["Si", "2d", "1/3", "2/3", 0.5]]}}, "notes_on_the_results": {"notes": ["No lower state came from starting with parallel spins.", "It has no gap, as the valence and conduction bands overlap, by at least 0.47 eV."]}, "run_times": {"relaxation_and_ground_state": ["The learned potential PET-OMat, first guess at the structure, which DFT may not use (9 atoms): 12 s on 4 vCPUs (AMD EPYC).", "r²SCAN single point, 5 runs (9 atoms): from 9 s (270 k-points, light settings) to 15 s (896 k-points) on 4 vCPUs (AMD EPYC), summing to 59 s.", "r²SCAN relaxation (9 atoms, 396 k-points, 6 steps): 19 s on 4 vCPUs (AMD EPYC).", "r²SCAN single point with band energies, 3 runs (9 atoms, 396 k-points): from 11 s (bands at 21 k-points) to 17 s (bands at 158 k-points) on 4 vCPUs (AMD EPYC), summing to 40 s.", "r²SCAN single point with band energies (9 atoms, 396 k-points, bands at 470 k-points): 15 s on 16 vCPUs (AMD EPYC).", "Together these used 13 vCPU-minutes."]}}